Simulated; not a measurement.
{"formula": "LaSnBi2", "space_group": "P4/mmm", "property": "relaxed structure and formation energy", "method": {"name": "r²SCAN+rVV10", "program": "dft"}, "notes": ["A learned potential took the relaxation's first steps, and DFT finished it. No distortion of lower symmetry was looked for, except any that an order of spins or orbitals brings, so the crystal may be unstable against one.", "The values with spin–orbit coupling rest on a further run, with no atom moved. All the others leave it out.", "The hull is built from a list of measured and predicted phases of these elements, in the same method. Most of those were relaxed by a learned potential and then loosely by DFT, which in a few left the potential's cell as it was.", "Without spin–orbit coupling, which lowers free atoms of Tl, Pb, Bi and Po, the cohesive energy is too high.", "The states at the Fermi level are averaged over about 0.1 eV.", "The formation energy is relative to double hcp La, grey Sn and rhombohedral Bi.", "Our list of phases has no other structure of this formula, so none was compared."], "structure": {"cell": {"a": 4.991, "c": 4.772}, "sites": [["La", "1a", 0, 0, 0], ["Sn", "1c", 0.5, 0.5, 0], ["Bi", "2e", 0, 0.5, 0.5]], "relaxed_in": "r²SCAN+rVV10", "before_relaxation": {"source": "a calculated one from the Alexandria database", "space_group": "P4/mmm", "cell": {"a": 5.023, "c": 4.827}, "sites": [["La", "1a", 0, 0, 0], ["Sn", "1c", 0.5, 0.5, 0], ["Bi", "2e", 0, 0.5, 0.5]]}}, "values": {"formation_energy_eV_per_atom": -0.607, "energy_above_hull_meV_per_atom": 59, "cohesive_energy_eV_per_atom": 3.8, "band_gap_eV": 0.0, "states_at_fermi_level_per_eV_per_atom": 0.58, "unenhanced_sommerfeld_coefficient_mJ_per_K2_per_mol_of_atoms": 1.38, "density_g_per_cm3": 9.44, "volume_Å3_per_atom": 29.71, "magnetic_order": "none", "formation_energy_with_spin_orbit_eV_per_atom": -0.606, "band_gap_with_spin_orbit_eV": 0.0, "states_at_fermi_level_with_spin_orbit_per_eV_per_atom": 0.54, "dimensions_of_bonding": 3, "is_polar": false, "nearest_neighbours_Å": {"La–Bi": 3.45, "Sn–Bi": 3.45}, "neighbours": {"La": "8 Bi at 3.45 Å and 4 Sn at 3.53 Å [cuboctahedron]", "Sn": "8 Bi at 3.45 Å and 4 La at 3.53 Å", "Bi": "4 La at 3.45 Å, 4 Sn at 3.45 Å and 4 Bi at 3.53 Å [cuboctahedron]"}, "lowest_mixture_of_other_formulas": [{"formula": "LaBi2", "space_group": "C2/m", "share_of_atoms": 0.75, "formation_energy_eV_per_atom": -0.887, "structure_is_from": "our own calculations"}, {"formula": "Sn", "share_of_atoms": 0.25}], "energy_above_that_mixture_meV_per_atom": 59}, "notes_on_the_results": {"notes": ["The relaxed crystal is itself among the listed phases, one from Alexandria.", "No lower state came from starting with parallel or opposed spins."], "on_the_method": {"known_error": "On compounds with a large volume per atom in our tests, it missed measured formation enthalpies by 0.06 eV per atom and volumes by 1.7% on average. Its competing phases and elements may have used any of our builds. Put on one zero, their energies agreed within 0.13 meV per atom in nine of ten, but about one magnetic run in fifty ended in another state."}}, "run_times": {"relaxation_and_ground_state": ["The learned potential PET-MAD, first guess at the structure, which DFT may not use (4 atoms): 10 s on 4 vCPUs (AMD EPYC).", "r²SCAN+rVV10 single point, 9 runs: from 5 s (4 atoms, 250 k-points, light settings) to 14 s (8 atoms, 128 k-points, spin-polarised, light settings) on 4 vCPUs (Intel Xeon), summing to 77 s.", "r²SCAN+rVV10 relaxation (4 atoms, 320 k-points, 5 steps): 10 s on 4 vCPUs (Intel Xeon).", "r²SCAN+rVV10 relaxation (4 atoms, 1,764 k-points, 5 steps): 14 s on 16 vCPUs (Intel Xeon).", "r²SCAN+rVV10 single point with band energies (4 atoms, 360 k-points, bands at 186 k-points): 11 s on 4 vCPUs (Intel Xeon).", "r²SCAN+rVV10 single point with density of states (4 atoms, 1,372 k-points): 15 s on 4 vCPUs (Intel Xeon).", "r²SCAN+rVV10+SOC single point with density of states (4 atoms, 1,372 k-points): 13 s on 16 vCPUs (AMD EPYC).", "Together these used 15 vCPU-minutes."]}}